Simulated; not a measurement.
{"formula": "Cu8O8(NO3)", "space_group": "Fmm2", "property": "band gap", "method": {"name": "HSE06, without phonons or spin–orbit coupling", "program": "dft", "known_error": "In our tests on nine magnetic oxides of copper, HSE06's gap was always wider than the measured one, by 1.4 eV on average."}, "notes": ["The least direct gap is taken within one spin.", "HSE06 can hold up moments and open a false gap in a compound of more than divalent copper that is really a metal.", "Coordinates of k are in the reciprocal axes of the conventional cell.", "The remaining notes are on the crystal's structure and ground state.", "Without a U, r²SCAN can turn an insulating oxide or halide with moments into a metal.", "r²SCAN can give a metal moments that are too large, or that the real one lacks, and can choose the wrong order."], "caution": "The crystal's structure or ground state is in some doubt; see the notes after the results.", "values": {"band_gap_eV": 0.64, "gap_type": "between opposite spins", "valence_top_at": "zone-boundary point k = (1, 0, 0)", "conduction_bottom_at": "zone-boundary point k = (0, 0, 1)", "least_direct_gap_eV": 1.19, "least_direct_gap_at": "Γ", "sizes_of_the_largest_moments_within_atomic_spheres_μB": {"Cu": 0.73, "O": 0.16}}, "structure": {"cell": {"a": 8.898, "b": 9.325, "c": 10.124}, "sites": [["Cu", "4a", 0, 0, 0], ["Cu", "4a", 0, 0, 0.2346], ["Cu", "8b", 0.25, 0.25, 0.1145], ["Cu", "8c", 0, 0.2482, 0.8621], ["Cu", "8d", 0.2492, 0, 0.3641], ["N", "4a", 0, 0, 0.6252], ["O", "4a", 0, 0, 0.7497], ["O", "8c", 0, 0.1168, 0.5655], ["O", "16e", 0.1483, 0.1431, 0.2566], ["O", "16e", 0.148, 0.14, 0.9735]], "relaxed_in": "r²SCAN", "starting_structure": "a calculated one from the Materials Project"}, "ground_state": {"method": "r²SCAN", "program": "dft", "energy_above_hull_meV_per_atom": 50, "band_gap_eV": 0.0, "magnetic_order": "ferrimagnetic", "kind_of_order_is_decided_in_this_method": false}, "notes_on_the_results": {"notes": ["The valence top is in the majority spin, and the conduction bottom in the other.", "The structure was relaxed as a metal's, since r²SCAN leaves it no gap.", "The remaining notes are on the crystal's structure and ground state.", "The magnetic order is undecided, since the lowest states are too close to rank with confidence."]}, "run_times": {"this_property": ["HSE06 single point with band energies, 3 runs (20 atoms, 75 k-points, spin-polarised): from 2.0 min (bands at 5 k-points) to 2.8 min (bands at 12 k-points) on 16 vCPUs (AMD EPYC), summing to 7.3 min.", "PBEsol+U single point, 2 runs (20 atoms, 16 k-points, spin-polarised): 16 to 18 s each on 4 vCPUs (AMD EPYC).", "PBEsol+U search for the lowest filling of the orbitals (20 atoms, 16 k-points, spin-polarised, light settings): 73 s on 4 vCPUs (AMD EPYC).", "Together these used 2.1 vCPU-hours."]}}